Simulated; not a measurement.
{"formula": "SrEu2SbBr3", "space_group": "P4/mmm", "property": "electric field gradients and quadrupole couplings", "method": {"name": "r²SCAN+rVV10", "program": "dft", "known_error": "In our tests on 74 crystals, none a known magnet or with a U, 83 quadrupole couplings lay typically 10% from the measured ones, but small ones can be far off, and in four salts with nearly degenerate d orbitals Fe's Mössbauer splittings were mostly 1.6 to 3 times too large."}, "notes": ["The gradients are for atoms at rest. Vzz is the tensor's principal value of largest size. A coupling is the size of eQVzz/h, for the isotope's tabulated quadrupole moment Q (Stone, IAEA, INDC(NDS)-0833, 2021). A site's number counts its element's sites in the structure's order.", "Spin–orbit coupling is left out, which can move the gradients at and beside Eu and Sb. In our tests it moved some heavy elements' by next to nothing, and Bi's in Bi₂Se₃ by over half.", "We haven't compared a gradient at Eu with measurement, so the known error doesn't cover it.", "The gradients are those of the magnetic state, whose order, uneven filling of the orbitals or slight distortion can give a site a gradient or an asymmetry that the structure's symmetry forbids. Where it makes a site's atoms differ, the largest is given. An NQR line leaves out the hyperfine field of that order, which would split it.", "The remaining notes are on the crystal's structure and ground state.", "r²SCAN can make the volume of a compound of divalent Eu 5% too small."], "caution": "Some of these results are doubtful; see the notes after them.", "values": {"sites": {"Sr": {"Vzz_1e21_V_per_m2": -9.14, "asymmetry": 0.0, "isotope": "87Sr", "quadrupole_coupling_size_MHz": 67.4, "highest_NQR_line_MHz": 11.2}, "Eu": {"Vzz_1e21_V_per_m2": -20.1, "asymmetry": 0.04, "isotope": "151Eu", "quadrupole_coupling_size_MHz": 438, "highest_NQR_line_MHz": 131}, "Sb": {"Vzz_1e21_V_per_m2": 0.72, "asymmetry": 0.0, "isotope": "121Sb", "quadrupole_coupling_size_MHz": 9.4, "highest_NQR_line_MHz": 2.82}, "Br1": {"Vzz_1e21_V_per_m2": -10.1, "asymmetry": 0.0, "Vzz_axis": "along c", "isotope": "79Br", "quadrupole_coupling_size_MHz": 75.5, "highest_NQR_line_MHz": 37.8}, "Br2": {"Vzz_1e21_V_per_m2": -9.79, "asymmetry": 0.24, "Vzz_axis": "at right angles to c", "isotope": "79Br", "quadrupole_coupling_size_MHz": 73.1, "highest_NQR_line_MHz": 36.9}}}, "structure": {"cell": {"a": 6.297, "c": 6.336}, "sites": [["Sr", "1a", 0, 0, 0], ["Eu", "2e", 0, 0.5, 0.5], ["Sb", "1b", 0, 0, 0.5], ["Br", "1d", 0.5, 0.5, 0.5], ["Br", "2f", 0, 0.5, 0]], "relaxed_in": "r²SCAN+rVV10", "starting_structure": "a calculated one from the Open Quantum Materials Database"}, "ground_state": {"method": "r²SCAN+rVV10", "program": "dft", "energy_above_hull_meV_per_atom": 52, "magnetic_order": "ferromagnetic", "kind_of_order_is_decided_in_this_method": false}, "notes_on_the_results": {"notes": ["By Löwdin's projections, Br1's p orbital along the axis of Vzz holds 1.86 electrons, and the two across it 1.76 each on average; Br2's p orbital along the axis of Vzz holds 1.86 electrons, and the two across it 1.77 each on average. These counts move charge from anions to cations, so they compare only between sites with like neighbours, and to about 0.03 electron. In our tests an imbalance of under 0.2 electron followed the gradient poorly.", "At Sr, Eu and Sb, a coarser mesh of k-points may change the gradient by up to a quarter, or by 0.04 × 10²¹ V/m² where it is small.", "The remaining notes are on the crystal's structure and ground state.", "The magnetic order is undecided, since the lowest states are too close to rank with confidence.", "r²SCAN puts europium's filled 4f states too high, which often closes a gap, and then makes its magnetic order unreliable. In that functional the crystal's electrons nearly fill whole bands, so the real one may well be a semiconductor.", "Spin–orbit coupling takes the ground state's density of states at the Fermi level from 0.02 to 0.10 per eV per atom.", "r²SCAN+rVV10 can choose the wrong magnetic order in a metal."]}, "run_times": {"this_property": ["r²SCAN+rVV10 single point with electric field gradients, 2 runs (7 atoms, spin-polarised): 43 s (686 k-points) and 62 s (1,458 k-points) on 16 vCPUs (Intel Xeon).", "r²SCAN+rVV10 single point (7 atoms, 384 k-points, spin-polarised): 25 s on 16 vCPUs (AMD EPYC).", "Together these used 35 vCPU-minutes."]}}